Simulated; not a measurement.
{"formula": "RbLiBaF4", "space_group": "Cmcm", "property": "refractive index and optical absorption", "method": {"name": "r²SCAN by independent particles, moved to HSE06's gap, without excitons, local fields, phonons or spin–orbit coupling", "program": "dft", "known_error": "In our tests on 54 crystals with direct gaps over 1.2 eV, it missed the refractive index measured below the gap by 3% on average, while Abbe numbers were about a quarter too high, and absorption near the edge was often only half the measured."}, "notes": ["The onsets rest on HSE06's gap, which is too narrow in such halides, and leave out excitons, which lower a real edge and so take back part of that error. In our tests on five, that gap lay from 1.5 eV under the measured edge of absorption to 0.3 above it.", "The remaining notes are on the crystal's structure and ground state.", "The gap of a halide in r²SCAN is typically 25 to 35% too narrow, by our tests."], "structure": {"cell": {"a": 5.595, "b": 14.134, "c": 5.564}, "sites": [["Rb", "4c", 0, 0.1042, 0.25], ["Li", "4c", 0, 0.7651, 0.25], ["Ba", "4c", 0, 0.3783, 0.25], ["F", "4c", 0, 0.5659, 0.25], ["F", "4c", 0, 0.904, 0.25], ["F", "8d", 0.25, 0.25, 0]], "relaxed_in": "r²SCAN", "starting_structure": "a calculated one from the Alexandria database"}, "values": {"refractive_index_at_long_wavelengths": 1.5, "electronic_permittivity": 2.26, "refractive_index_at_589_nm": 1.51, "refractive_index_at_589_nm_by_polarisation": {"along a": 1.51, "along b": 1.52, "along c": 1.51}, "birefringence_at_long_wavelengths": 0.01, "birefringence_at_589_nm": 0.011, "abbe_number": 95, "onset_of_direct_absorption_at_1_per_μm_eV": 9.0, "onset_above_band_gap_eV": 0.17, "onset_of_direct_absorption_at_10_per_μm_eV": 9.7, "direct_absorption_at_589_nm_per_μm": 0, "efficiency_of_an_ideal_solar_cell_0.5_μm_thick_by_direct_absorption_percent": 0.0}, "ground_state": {"method": "r²SCAN", "program": "dft", "energy_above_hull_meV_per_atom": 22, "magnetic_order": "none"}, "notes_on_the_results": {"notes": ["Every transition is moved up by 1.29 eV, which makes the least direct gap 8.83 eV, as in HSE06. That is also its band gap.", "The transition across r²SCAN's least direct gap, at Γ, is forbidden or nearly so: its Kane energy 2|p|²/m is under 0.01 eV. The first transition at that point whose mean Kane energy is 1 eV or more lies 0.16 eV higher.", "Up to 16 eV, the mean ε₂, smoothed by 0.1 eV, has peaks of 2.8 at 11.8 eV and 1.7 at 14.4 eV."]}, "run_times": {"this_property": ["HSE06 single point with band energies (14 atoms, 32 k-points, bands at 2 k-points): 23 s on 16 vCPUs (Intel Xeon).", "r²SCAN single point with independent-particle optics (14 atoms, 72 k-points, 36-point k-mesh for the optics, 116 bands, k·p interpolation between the k-points): 90 s on 4 vCPUs (Intel Xeon).", "r²SCAN single point with independent-particle optics (14 atoms, 72 k-points, 1 k-point for the optics, 47 empty bands): 27 s on 4 vCPUs (Intel Xeon).", "Together these used 14 vCPU-minutes."]}}